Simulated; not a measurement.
{"formula": "TiVI6", "space_group": "P-31m", "property": "orbital make-up of the electronic states", "method": {"name": "r²SCAN+U+rVV10 (U = 1.4 eV on Ti and 1 eV on V), with Löwdin's projections of the states", "program": "our DFT code", "known_error": "In our tests on eleven compounds of Cr to Ni, VASP's U, which acts on other orbitals than our DFT code's, gave the d states 1 to 9 points more of the valence edge, in one made the lowest empty state another band's, and moved the d states' centre up by up to 0.4 eV and the anion's p down by up to 0.6 in the five where those were compared, while another choice of orbitals often changes a share by 10 to 60% of itself."}, "notes": ["Our DFT code projects the states on free atoms' orbitals, made orthogonal by Löwdin's method, and our own script averages over energy, so counts and shares are approximate.", "A shell's centre is the mean energy of the middle 80% of its filled states, over all its element's atoms, and its marks are the means around their 10% and 90% points. Its count includes its share of the bonds, so a formally empty shell has one too.", "Energies are from the valence-band top, and states are counted down to −17 eV. A shell may have gaps between its marks, so its centre is a mean and needn't be a level. Weight in a distant band can pull a mark far out, and the centre too.", "The U lowers the filled states of the shell that it acts on and raises the empty ones, so these figures depend on its size.", "The shares of the highest filled and the lowest empty state are means over any states that are degenerate with them. Those within 0.3 eV can differ, since a flatter band nearby can outweigh that state.", "The rest of the states lies in shells that aren't named, such as most elements' outer s, or in no orbital, as between the atoms. Most metals' empty p shells aren't projected on, so their neighbours' counts and shares take in part of that weight.", "These states are calculated without spin–orbit coupling, which would split I 5p.", "The remaining notes are on the crystal's structure and ground state.", "In our tests on five chlorides and bromides, the gap in r²SCAN with a U was up to 1.5 eV too narrow.", "r²SCAN+U+rVV10 can choose the wrong magnetic order, or give one to a crystal that really has none."], "structure": {"cell": {"a": 7.094, "c": 6.616}, "sites": [["Ti", "1a", 0, 0, 0], ["V", "1b", 0, 0, 0.5], ["I", "6k", 0.3161, 0, 0.2442]], "relaxed_in": "r²SCAN+U+rVV10 (U = 1.4 eV on Ti and 1 eV on V)", "starting_structure": "a calculated one, made by putting other elements into a structure from the Materials Project or the Crystallography Open Database and relaxing it with the learned potential PET-OMat"}, "values": {"filled_shells": {"Ti 3d": {"electrons_per_atom": 2.6, "centre_eV": -2.54, "lower_mark_eV": null, "upper_mark_eV": -0.8}, "V 3d": {"electrons_per_atom": 3.7, "centre_eV": -0.99, "lower_mark_eV": -3.1, "upper_mark_eV": -0.1}, "I 5p": {"electrons_per_atom": 5.3, "centre_eV": -2.16, "lower_mark_eV": -3.7, "upper_mark_eV": -0.6}}, "shares_within_0.3_eV_of_the_valence_band_top_percent": {"V 3d": 55, "I 5p": 39, "Ti 3d": 6, "the rest": 1}, "shares_within_0.3_eV_of_the_conduction_band_bottom_percent": {"Ti 3d": 80, "I 5p": 14, "V 3d": 5, "the rest": 2}, "shares_of_the_highest_filled_state_percent": {"V 3d": 53, "I 5p": 40, "Ti 3d": 7, "the rest": 1}, "shares_of_the_lowest_empty_state_percent": {"Ti 3d": 79, "I 5p": 16, "V 3d": 3, "the rest": 2}}, "ground_state": {"method": "r²SCAN+U+rVV10", "program": "our DFT code", "energy_above_hull_meV_per_atom": 11, "magnetic_order": "antiferromagnetic"}, "notes_on_the_results": {"notes": ["Part of Ti 3d lies far down, among the s bands, which pull its lower mark down to −5.5 eV, so that isn't given as a value."]}, "run_times": {"this_property": ["Our DFT code, r²SCAN+U+rVV10 single point with density of states (16 atoms, 75 k-points, 405-point k-mesh for the density of states, spin-polarised): 96 s on 16 vCPUs (Intel Xeon)."]}}